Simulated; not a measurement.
{"formula": "V3PdAg", "space_group": "I4mm", "property": "electric field gradients and quadrupole couplings", "method": {"name": "r²SCAN", "program": "our DFT code", "known_error": "In our tests on 74 crystals, none a known magnet or with a U, 83 quadrupole couplings lay typically 10% from the measured ones, but small ones can be far off, and in four salts with nearly degenerate d orbitals Fe's Mössbauer splittings were mostly 1.6 to 3 times too large."}, "notes": ["The gradients are for atoms at rest. Vzz is the tensor's principal value of largest size. A coupling is the size of eQVzz/h, for the isotope's tabulated quadrupole moment Q (Stone, IAEA, INDC(NDS)-0833, 2021). A site's number counts its element's sites in the structure's order.", "The gradient at Pd is what is left of large parts that cancel. In our repeats of gradients over 0.3 × 10²¹ V/m² that passed our other checks, our DFT code's and VASP's sizes differed by over a quarter at 3 of 36 sites of Pd and 12 of 55 of Pt.", "The gradients are those of the magnetic state, whose order, uneven filling of the orbitals or slight distortion can give a site a gradient or an asymmetry that the structure's symmetry forbids. Where it makes a site's atoms differ, the largest is given. An NQR line leaves out the hyperfine field of that order, which would split it.", "The remaining notes are on the crystal's structure and ground state.", "r²SCAN can give a metal moments that are too large, or that the real one lacks, and can choose the wrong order.", "r²SCAN's large moments on V made several metals' volumes over 5% too large in our tests."], "caution": "Some of these results are doubtful; see the notes after them.", "values": {"sites": {"V1": {"Vzz_1e21_V_per_m2": 1.53, "asymmetry": 0.06, "Vzz_axis": "along c (towards a neighbouring V)", "isotope": "51V", "quadrupole_coupling_size_MHz": 1.93, "highest_NQR_line_MHz": 0.413}, "V2": {"Vzz_1e21_V_per_m2": 0.74, "asymmetry": 0.34, "Vzz_axis": "along c (towards a neighbouring V)", "isotope": "51V", "quadrupole_coupling_size_MHz": 0.929, "highest_NQR_line_MHz": 0.197}, "V3": {"Vzz_1e21_V_per_m2": 2.96, "asymmetry": 0.0, "Vzz_axis": "along c", "isotope": "51V", "quadrupole_coupling_size_MHz": 3.73, "highest_NQR_line_MHz": 0.798}, "Pd": {"Vzz_1e21_V_per_m2": -4.85, "asymmetry": 0.02, "isotope": "105Pd", "quadrupole_coupling_size_MHz": 77.3, "highest_NQR_line_MHz": 23.2}, "Ag": {"Vzz_1e21_V_per_m2": -4.25, "asymmetry": 0.05}}}, "structure": {"cell": {"a": 3.023, "c": 16.025}, "sites": [["V", "2a", 0, 0, 0], ["V", "2a", 0, 0, 0.1761], ["V", "2a", 0, 0, 0.5865], ["Pd", "2a", 0, 0, 0.7719], ["Ag", "2a", 0, 0, 0.3883]], "relaxed_in": "r²SCAN", "starting_structure": "a calculated one from the Open Quantum Materials Database"}, "ground_state": {"method": "r²SCAN", "program": "our DFT code", "energy_above_hull_meV_per_atom": 72, "magnetic_order": "antiferromagnetic"}, "notes_on_the_results": {"notes": ["By Löwdin's projections, V1's d orbitals hold 3.94 electrons, and dxy + dx²−y² − (dxz + dyz)/2 − dz² is +0.07, with z along the axis of Vzz; V2's d orbitals hold 3.89 electrons, and dxy + dx²−y² − (dxz + dyz)/2 − dz² is +0.07, with z along the axis of Vzz; V3's d orbitals hold 4.05 electrons, and dxy + dx²−y² − (dxz + dyz)/2 − dz² is −0.01, with z along the axis of Vzz. These counts move charge from anions to cations, so they compare only between sites with like neighbours, and to about 0.03 electron. A positive imbalance makes Vzz more positive, but uneven p orbitals, which aren't counted, often outweigh it.", "At Pd and Ag, a coarser mesh of k-points may change the gradient by up to a quarter, or by 0.04 × 10²¹ V/m² where it is small."]}, "run_times": {"this_property": ["Our DFT code, r²SCAN single point with electric field gradients, 2 runs (10 atoms, spin-polarised): 2.8 min (2,700 k-points) and 4.1 min (1,350 k-points) on 16 vCPUs.", "Our DFT code, r²SCAN single point (10 atoms, 576 k-points, spin-polarised): 1.9 min on 16 vCPUs (Intel Xeon).", "Together these used 2.3 vCPU-hours."]}}